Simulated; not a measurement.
{"material": "Ca₀.₅Pb₀.₅TiO₃/KTa₀.₅Nb₀.₅O₃ on KTa₀.₅Nb₀.₅O₃(001)", "family": "junctions of perovskite oxides", "design": {"substrate": "KTa0.5Nb0.5O3", "face": "001", "first": "Ca0.5Pb0.5TiO3", "second": "KTa0.5Nb0.5O3"}, "junction": "Ca₀.₅Pb₀.₅TiO₃/KTa₀.₅Nb₀.₅O₃ on KTa₀.₅Nb₀.₅O₃(001)", "structure": "perovskite", "substrate": "KTa₀.₅Nb₀.₅O₃", "face": "(001)", "method": {"program": "dft", "version": "0.2.0 for most permittivities and relaxations of superlattices", "settings": "PAW at 520 eV. Each layer is relaxed in r²SCAN as a strained bulk crystal. Its band edges are those of a dielectric-dependent hybrid, which is PBE0 with its share of exact exchange set once to the inverse of the layer's electronic permittivity in r²SCAN. r²SCAN adds the shifts from a finer k-mesh and from spin–orbit coupling. The potentials at the atoms of an r²SCAN superlattice line up the two layers, whose middles are held while the interfaces relax, and the barriers are the mean of its two interfaces'."}, "check_against_measurements": {"summary": "The barrier for holes was compared with five measured junctions (Schafranek et al., 2011; Treske et al., 2015; Baniecki et al., 2017; Kim et al., 2019; Hoffmann et al., 2026), which are too few for a verdict. Two of the five are photoemission values that their authors think 0.3 and 0.4 eV too small, and two more junctions were left out since laboratories disagree. Its mean error was 0.58 eV in a value, more than the measured values' mean size of 0.34 eV, and 0.43 eV in a change between two junctions, which beats predicting no change (0.73 eV) only through one of the five. Two barriers calculated as 1.1 eV were measured as 0.16 and 0.30 eV, and one calculated as −0.54 eV as 0.15 eV. HSE06, which hadn't been chosen beforehand, did better on the same five, with 0.37 eV in a value and 0.16 eV in a change. The barrier for electrons did worse than predicting no change, with a mean error of 1.2 eV on six junctions, whose values were derived from valence offsets and gaps, or from tunnelling fits that their authors call underestimates (Kim et al., 2017 and 2019; Cho et al., 2021). Alloys and the gaps are unchecked.", "properties": {"barrier for holes": {"bar": "missed, with too few cases, an error in a change of 0.43 eV, against a bar of 0.35 and 0.73 for predicting no change, and an error in a value of 0.58 eV, against a bar of 0.17", "least_change_taken_as_resolved": "0.75 eV"}}, "failed": {"barrier for electrons": "an error in a change of 0.83 eV, against a bar of 0.13 and 0.27 for predicting no change"}}, "warnings": "An alloy is one small ordered cell, the interfaces are undoped, and the atoms don't vibrate. Whether a layer could be grown, or would relax its strain, separate or take another structure, is untested. Each bulk layer keeps a centre of inversion, so a ferroelectric is calculated unpolarised. The superlattice's free planes can polarise. In five junctions with a titanate, barring their moves in the plane changed the r²SCAN line-up by up to 0.05 eV. Relaxed in the DFT code's r²SCAN, eleven alloys' lattice constants lay from 0.1% below to 0.8% above the interpolated ones, so an alloy's strains can be out by that much. Two B cations in equal amounts are in rock-salt order, whose gap may be far from a random alloy's. The layers share an AO plane at one interface and a BO₂ plane at the other, and the barriers are the mean of the two. Those planes leave no charge even where the cations' valences differ, so any electron gas is left out.", "definitions": "The barrier for electrons is the second layer's conduction edge less the first's, and that for holes is the first's valence edge less the second's. Of the four methods, the last is the result, and the only one that the check against measurements speaks of. The substrate only sets the lattice in the plane. Strain is positive under tension, against a lattice that in an alloy is interpolated linearly between calculated ones.", "barriers_from_the_first_layer_into_the_second_eV": {"r²SCAN": {"electrons": -0.22, "holes": 0.863}, "HSE06": {"electrons": -0.437, "holes": 1.183}, "dielectric-dependent hybrid": {"electrons": -0.261, "holes": 1.251}, "that hybrid with spin–orbit coupling": {"electrons": -0.323, "holes": 1.257}}, "calculated_alignment": "staggered (type II)", "layers": [{"material": "Ca₀.₅Pb₀.₅TiO₃", "is_an_ordered_model_of_an_alloy": true, "strains_along_the_cell_vectors_in_the_plane_percent": [2.99, 2.99], "principal_strains_in_the_plane_percent": [2.99, 2.99], "strain_along_the_growth_percent": -2.02, "mean_bonds_A": {"Ti–O": 1.987}, "mean_B_O_B_angles_degrees": {"in the plane": 164.9, "across the plane": 159.3}, "electronic_permittivity_r2scan": 6.62, "share_of_exact_exchange": 0.151, "orbitals_of_the_edges_r2scan": {"valence": {"O 2p": 0.728, "Pb 6s": 0.26, "Pb 6p": 0.01}, "conduction": {"O 2p": 0.024, "Ti 3d": 0.973}}, "gap_eV": {"r²SCAN": 1.599, "HSE06": 2.413, "dielectric-dependent hybrid": 2.382, "that hybrid with spin–orbit coupling": 2.355}, "structure_before_relaxing_A": {"symbols": ["O", "O", "O", "O", "O", "O", "O", "O", "O", "O", "O", "O", "Ti", "Ti", "Ti", "Ti", "Ca", "Pb", "Ca", "Pb"], "cell": [[5.647, 0.0, 0.0], [0.0, 5.647, 0.0], [0.0, 0.0, 7.61809]], "positions": [[1.270575, 1.552925, -0.190456], [4.094075, 1.270575, 0.190456], [1.552925, 4.376425, -0.190456], [4.376425, 4.094075, 0.190456], [0.282345, 0.0, 1.904522], [2.541155, 2.8235, 1.904522], [1.270575, 1.552925, 3.9995], [4.094075, 1.270575, 3.618589], [1.552925, 4.376425, 3.9995], [4.376425, 4.094075, 3.618589], [-0.282345, 0.0, 5.713567], [3.105845, 2.8235, 5.713567], [0.0, 0.0, 0.0], [2.8235, 2.8235, 0.0], [0.0, 0.0, 3.809045], [2.8235, 2.8235, 3.809045], [2.8235, 0.0, 1.904522], [0.0, 2.8235, 1.904522], [2.8235, 0.0, 5.713567], [0.0, 2.8235, 5.713567]]}, "structure_after_relaxing_A": {"symbols": ["O", "O", "O", "O", "O", "O", "O", "O", "O", "O", "O", "O", "Ti", "Ti", "Ti", "Ti", "Ca", "Pb", "Ca", "Pb"], "cell": [[5.647, 0.0, 0.0], [0.0, 5.647, 0.0], [0.0, 0.0, 7.597227]], "positions": [[1.380983, 1.441809, 7.392716], [4.139628, 1.314826, 0.288979], [1.507372, 4.332174, 7.308248], [4.266017, 4.205191, 0.204511], [0.379377, -0.042214, 1.899307], [2.53878, 2.949041, 1.899307], [1.380983, 1.441809, 4.003125], [4.139628, 1.314826, 3.509634], [1.507372, 4.332174, 4.087593], [4.266017, 4.205191, 3.594102], [5.267623, 0.042214, 5.69792], [3.10822, 2.697959, 5.69792], [-0.0, -0.0, 0.0], [2.8235, 2.8235, 0.0], [-0.0, -0.0, 3.798614], [2.8235, 2.8235, 3.798614], [2.835704, -0.11656, 1.899307], [-0.086446, 2.769554, 1.899307], [2.811296, 0.11656, 5.69792], [0.086446, 2.877446, 5.69792]]}}, {"material": "KTa₀.₅Nb₀.₅O₃", "is_an_ordered_model_of_an_alloy": true, "strains_along_the_cell_vectors_in_the_plane_percent": [0.0, 0.0], "principal_strains_in_the_plane_percent": [0.0, 0.0], "strain_along_the_growth_percent": 0.01, "mean_bonds_A": {"Ta–O": 1.995, "Nb–O": 1.998}, "mean_B_O_B_angles_degrees": {"in the plane": 180.0, "across the plane": 180.0}, "electronic_permittivity_r2scan": 5.31, "share_of_exact_exchange": 0.188, "orbitals_of_the_edges_r2scan": {"valence": {"O 2p": 1.0}, "conduction": {"Ta 5d": 0.425, "Nb 4d": 0.57}}, "gap_eV": {"r²SCAN": 2.243, "HSE06": 3.16, "dielectric-dependent hybrid": 3.372, "that hybrid with spin–orbit coupling": 3.288}, "structure_before_relaxing_A": {"symbols": ["O", "O", "O", "O", "O", "O", "O", "O", "O", "O", "O", "O", "Ta", "Nb", "Nb", "Ta", "K", "K", "K", "K"], "cell": [[5.647, 0.0, 0.0], [0.0, 5.647, 0.0], [0.0, 0.0, 7.986]], "positions": [[1.270575, 1.552925, -0.199652], [4.094075, 1.270575, 0.199652], [1.552925, 4.376425, -0.199652], [4.376425, 4.094075, 0.199652], [0.282348, 0.0, 1.9965], [2.541152, 2.8235, 1.9965], [1.270575, 1.552925, 4.192652], [4.094075, 1.270575, 3.793348], [1.552925, 4.376425, 4.192652], [4.376425, 4.094075, 3.793348], [-0.282348, 0.0, 5.9895], [3.105848, 2.8235, 5.9895], [0.0, 0.0, 0.0], [2.8235, 2.8235, 0.0], [0.0, 0.0, 3.993], [2.8235, 2.8235, 3.993], [2.8235, 0.0, 1.9965], [0.0, 2.8235, 1.9965], [2.8235, 0.0, 5.9895], [0.0, 2.8235, 5.9895]]}, "structure_after_relaxing_A": {"symbols": ["O", "O", "O", "O", "O", "O", "O", "O", "O", "O", "O", "O", "Ta", "Nb", "Nb", "Ta", "K", "K", "K", "K"], "cell": [[5.647, 0.0, 0.0], [0.0, 5.647, 0.0], [-1.2e-05, 0.0, 7.986688]], "positions": [[1.410686, 1.41068, 7.986682], [4.236313, 1.410696, -1e-06], [1.410675, 4.236304, 7.986689], [4.236302, 4.23632, 6e-06], [-4e-06, 1e-05, 1.995124], [2.823498, 2.82351, 1.99822], [1.412807, 1.412804, 3.993343], [4.234192, 1.41282, 3.993338], [1.412796, 4.23418, 3.99335], [4.234181, 4.234196, 3.993345], [5.646992, -1e-05, 5.991564], [2.823489, 2.82349, 5.988467], [-0.0, -0.0, -0.0], [2.8235, 2.8235, 0.0], [-6e-06, -0.0, 3.993344], [2.823494, 2.8235, 3.993344], [2.823507, 3e-06, 1.99668], [-1.3e-05, 2.823503, 1.996664], [2.823481, -3e-06, 5.990008], [1e-06, 2.823497, 5.990024]]}}], "superlattice": {"thicknesses_A": {"Ca₀.₅Pb₀.₅TiO₃": 20.9, "KTa₀.₅Nb₀.₅O₃": 26.0}, "atoms_held": [1, 3, 6, 8, 11, 14, 17, 20, 23, 26, 29, 31, 34, 36, 39, 42, 45, 48, 51, 53, 56, 59, 63, 66, 70, 73, 76, 79, 82, 85, 89, 92, 95, 98, 102, 105, 108, 111, 115, 118], "structure_before_relaxing_A": {"symbols": ["O", "O", "O", "O", "O", "O", "O", "O", "O", "O", "O", "O", "O", "O", "O", "O", "O", "O", "O", "O", "O", "O", "O", "O", "O", "O", "O", "O", "O", "O", "O", "O", "O", "Ti", "Ti", "Ti", "Ti", "Ti", "Ti", "Ti", "Ti", "Ti", "Ti", "Ti", "Ca", "Ca", "Ca", "Pb", "Pb", "Pb", "Ca", "Ca", "Pb", "Pb", "Pb", "O", "O", "O", "O", "O", "O", "O", "O", "O", "O", "O", "O", "O", "O", "O", "O", "O", "O", "O", "O", "O", "O", "O", "O", "O", "O", "O", "O", "O", "O", "O", "O", "O", "O", "O", "O", "O", "O", "O", "Ta", "Ta", "Ta", "Nb", "Nb", "Nb", "Nb", "Nb", "Nb", "Nb", "Ta", "Ta", "Ta", "K", "K", "K", "K", "K", "K", "K", "K", "K", "K", "K", "K", "K"], "cell": [[5.647, 0.0, 0.0], [0.0, 5.647, 0.0], [-3.9e-05, 0.0, 46.84911]], "positions": [[1.380944, 1.441809, 46.644599], [1.380983, 1.441809, 7.392716], [1.380983, 1.441809, 14.989943], [4.139628, 1.314826, 7.886206], [4.139628, 1.314826, 15.483433], [1.507333, 4.332174, 46.560131], [1.507372, 4.332174, 7.308248], [1.507372, 4.332174, 14.905475], [4.266017, 4.205191, 7.801738], [4.266017, 4.205191, 15.398965], [0.379377, 5.604786, 1.899307], [0.379377, 5.604786, 9.496534], [0.379377, 5.604786, 17.093761], [2.53878, 2.949041, 1.899307], [2.53878, 2.949041, 9.496534], [2.53878, 2.949041, 17.093761], [1.380983, 1.441809, 4.003125], [1.380983, 1.441809, 11.600352], [1.380983, 1.441809, 19.197579], [4.139628, 1.314826, 3.509634], [4.139628, 1.314826, 11.106861], [4.139628, 1.314826, 18.704088], [1.507372, 4.332174, 4.087593], [1.507372, 4.332174, 11.68482], [1.507372, 4.332174, 19.282047], [4.266017, 4.205191, 3.594102], [4.266017, 4.205191, 11.191329], [4.266017, 4.205191, 18.788556], [5.267623, 0.042214, 5.69792], [5.267623, 0.042214, 13.295147], [3.10822, 2.697959, 5.69792], [3.10822, 2.697959, 13.295147], [3.10822, 2.697959, 20.892374], [0.0, 0.0, -0.0], [0.0, 0.0, 7.597227], [0.0, 0.0, 15.194454], [2.8235, 2.8235, 7.597227], [2.8235, 2.8235, 15.194454], [0.0, 0.0, 3.798614], [0.0, 0.0, 11.395841], [0.0, 0.0, 18.993068], [2.8235, 2.8235, 3.798614], [2.8235, 2.8235, 11.395841], [2.8235, 2.8235, 18.993068], [2.835704, 5.53044, 1.899307], [2.835704, 5.53044, 9.496534], [2.835704, 5.53044, 17.093761], [5.560554, 2.769554, 1.899307], [5.560554, 2.769554, 9.496534], [5.560554, 2.769554, 17.093761], [2.811296, 0.11656, 5.69792], [2.811296, 0.11656, 13.295147], [0.086446, 2.877446, 5.69792], [0.086446, 2.877446, 13.295147], [0.086446, 2.877446, 20.892374], [1.410695, 1.41068, 22.88904], [1.410683, 1.41068, 30.875728], [1.410671, 1.41068, 38.862416], [4.23631, 1.410696, 22.889045], [4.236298, 1.410696, 30.875733], [4.236286, 1.410696, 38.862421], [4.236313, 1.410696, -1e-06], [1.410684, 4.236304, 22.889047], [1.410672, 4.236304, 30.875735], [1.41066, 4.236304, 38.862423], [4.236299, 4.23632, 22.889052], [4.236287, 4.23632, 30.87574], [4.236275, 4.23632, 38.862428], [4.236302, 4.23632, 6e-06], [-7e-06, 1e-05, 24.88417], [-1.9e-05, 1e-05, 32.870858], [-3.1e-05, 1e-05, 40.857546], [2.823495, 2.82351, 24.887266], [2.823483, 2.82351, 32.873954], [2.823471, 2.82351, 40.860642], [1.412804, 1.412804, 26.882389], [1.412792, 1.412804, 34.869077], [1.41278, 1.412804, 42.855765], [4.234189, 1.41282, 26.882384], [4.234177, 1.41282, 34.869072], [4.234165, 1.41282, 42.85576], [1.412793, 4.23418, 26.882396], [1.412781, 4.23418, 34.869084], [1.412769, 4.23418, 42.855772], [4.234178, 4.234196, 26.882391], [4.234166, 4.234196, 34.869079], [4.234154, 4.234196, 42.855767], [1e-06, 5.64699, 20.893922], [-1.1e-05, 5.64699, 28.88061], [-2.3e-05, 5.64699, 36.867298], [-3.5e-05, 5.64699, 44.853986], [2.823486, 2.82349, 28.877513], [2.823474, 2.82349, 36.864201], [2.823462, 2.82349, 44.850889], [-3e-06, -0.0, 22.889046], [-1.5e-05, -0.0, 30.875734], [-2.7e-05, -0.0, 38.862422], [2.823497, 2.8235, 22.889046], [2.823485, 2.8235, 30.875734], [2.823473, 2.8235, 38.862422], [2.8235, 2.8235, 0.0], [-9e-06, -0.0, 26.88239], [-2.1e-05, -0.0, 34.869078], [-3.3e-05, -0.0, 42.855766], [2.823491, 2.8235, 26.88239], [2.823479, 2.8235, 34.869078], [2.823467, 2.8235, 42.855766], [2.823504, 3e-06, 24.885726], [2.823492, 3e-06, 32.872414], [2.82348, 3e-06, 40.859102], [-1.6e-05, 2.823503, 24.88571], [5.646972, 2.823503, 32.872398], [5.64696, 2.823503, 40.859086], [2.82349, 5.646997, 20.892366], [2.823478, 5.646997, 28.879054], [2.823466, 5.646997, 36.865742], [2.823454, 5.646997, 44.85243], [-2e-06, 2.823497, 28.87907], [-1.4e-05, 2.823497, 36.865758], [-2.6e-05, 2.823497, 44.852446]]}, "structure_after_relaxing_A": {"symbols": ["O", "O", "O", "O", "O", "O", "O", "O", "O", "O", "O", "O", "O", "O", "O", "O", "O", "O", "O", "O", "O", "O", "O", "O", "O", "O", "O", "O", "O", "O", "O", "O", "O", "Ti", "Ti", "Ti", "Ti", "Ti", "Ti", "Ti", "Ti", "Ti", "Ti", "Ti", "Ca", "Ca", "Ca", "Pb", "Pb", "Pb", "Ca", "Ca", "Pb", "Pb", "Pb", "O", "O", "O", "O", "O", "O", "O", "O", "O", "O", "O", "O", "O", "O", "O", "O", "O", "O", "O", "O", "O", "O", "O", "O", "O", "O", "O", "O", "O", "O", "O", "O", "O", "O", "O", "O", "O", "O", "O", "Ta", "Ta", "Ta", "Nb", "Nb", "Nb", "Nb", "Nb", "Nb", "Nb", "Ta", "Ta", "Ta", "K", "K", "K", "K", "K", "K", "K", "K", "K", "K", "K", "K", "K"], "cell": [[5.647, 0.0, 0.0], [0.0, 5.647, 0.0], [-3.9e-05, 0.0, 46.84911]], "positions": [[1.44378, 1.388371, 46.831524], [1.380983, 1.441809, 7.392716], [1.313618, 1.452883, 14.993831], [4.139628, 1.314826, 7.886206], [4.10289, 1.213864, 15.478572], [1.387742, 4.242877, 46.723104], [1.507372, 4.332174, 7.308248], [1.588418, 4.336757, 14.921252], [4.266017, 4.205191, 7.801738], [4.308765, 4.128125, 15.358234], [0.29763, 5.539155, 1.904345], [0.379377, 5.604786, 9.496534], [0.340963, 5.621963, 17.0836], [2.61129, 2.98884, 1.906092], [2.53878, 2.949041, 9.496534], [2.597477, 2.940761, 17.087316], [1.269682, 1.489269, 3.945598], [1.380983, 1.441809, 11.600352], [1.419823, 1.447106, 19.059418], [4.057846, 1.175569, 3.509553], [4.139628, 1.314826, 11.106861], [4.217907, 1.467565, 18.822581], [1.636558, 4.36686, 4.085705], [1.507372, 4.332174, 11.68482], [1.358438, 4.217963, 19.118561], [4.359892, 4.066427, 3.667655], [4.266017, 4.205191, 11.191329], [4.21249, 4.315056, 18.818803], [5.276888, 0.007959, 5.70016], [5.267623, 0.042214, 13.295147], [3.107406, 2.631877, 5.698606], [3.10822, 2.697959, 13.295147], [2.920524, 2.813967, 20.962065], [0.01657, 5.49428, 46.79816], [0.0, 0.0, 7.597227], [5.58567, 0.106267, 15.192481], [2.8235, 2.8235, 7.597227], [2.82464, 2.948533, 15.173643], [5.569105, 0.14787, 3.777301], [0.0, 0.0, 11.395841], [0.02238, 5.45619, 18.970124], [2.82787, 2.971654, 3.831132], [2.8235, 2.8235, 11.395841], [2.802227, 2.690886, 18.969999], [2.739744, 5.542078, 1.851204], [2.835704, 5.53044, 9.496534], [2.787264, 5.509001, 17.115366], [5.626191, 2.8368, 1.900112], [5.560554, 2.769554, 9.496534], [5.616382, 2.73094, 17.096843], [2.793616, 0.207442, 5.700534], [2.811296, 0.11656, 13.295147], [0.059717, 2.971207, 5.705365], [0.086446, 2.877446, 13.295147], [0.021079, 2.581237, 20.784274], [1.391963, 1.44507, 22.885177], [1.410683, 1.41068, 30.875728], [1.412654, 1.436695, 38.855935], [4.240367, 1.426452, 22.969235], [4.236298, 1.410696, 30.875733], [4.235035, 1.43481, 38.86084], [4.21009, 1.417307, 0.177964], [1.407895, 4.248227, 22.881689], [1.410672, 4.236304, 30.875735], [1.415594, 4.254533, 38.856038], [4.234282, 4.251095, 22.950377], [4.236287, 4.23632, 30.87574], [4.23279, 4.256392, 38.862627], [4.214867, 4.300674, 0.122241], [0.032654, 0.007206, 24.907835], [-1.9e-05, 1e-05, 32.870858], [0.018845, 0.00398, 40.847237], [2.815231, 2.829075, 24.916483], [2.823483, 2.82351, 32.873954], [2.823601, 2.826866, 40.857304], [1.438137, 1.409135, 26.908139], [1.412792, 1.412804, 34.869077], [1.442797, 1.402927, 42.868068], [4.257458, 1.409308, 26.893851], [4.234177, 1.41282, 34.869072], [4.254487, 1.404896, 42.824981], [1.435052, 4.232528, 26.909028], [1.412781, 4.23418, 34.869084], [1.437851, 4.219688, 42.87568], [4.261075, 4.232381, 26.89208], [4.234166, 4.234196, 34.869079], [4.261087, 4.219961, 42.835426], [5.570032, 0.115351, 20.958044], [0.004124, 4.5e-05, 28.888591], [-2.3e-05, 5.64699, 36.867298], [5.595639, 0.014431, 44.842729], [2.840543, 2.824148, 28.889148], [2.823474, 2.82349, 36.864201], [2.906873, 2.80558, 44.837934], [5.643315, 5.534279, 22.924306], [-1.5e-05, 0.0, 30.875734], [5.641023, 5.565321, 38.880195], [2.836747, 2.723757, 22.909715], [2.823485, 2.8235, 30.875734], [2.816237, 2.741582, 38.83717], [2.804731, 2.705084, 46.7713], [5.563959, 5.63449, 26.902313], [-2.1e-05, 0.0, 34.869078], [5.561381, 5.622473, 42.891892], [2.740834, 2.811363, 26.896141], [2.823479, 2.8235, 34.869078], [2.750486, 2.797204, 42.80546], [2.802857, 5.620907, 24.918379], [2.823492, 3e-06, 32.872414], [2.802648, 5.617728, 40.852759], [5.634733, 2.79435, 24.921924], [5.646972, 2.823503, 32.872398], [5.628922, 2.795775, 40.851633], [2.835621, 5.571872, 20.89737], [2.804119, 5.643493, 28.894632], [2.823466, 5.646997, 36.865742], [2.803226, 5.602275, 44.838687], [5.630084, 2.819628, 28.894422], [-1.4e-05, 2.823497, 36.865758], [5.632065, 2.777572, 44.844758]]}}, "run_times": ["r²SCAN relaxation of a strained layer in the DFT code, 4 runs (20 atoms): 31 to 84 s each on 16 vCPUs (AMD EPYC, Intel Xeon).", "r²SCAN bands and permittivity of a strained layer in the DFT code, 2 runs (20 atoms): 55 to 69 s each on 16 vCPUs (AMD EPYC).", "r²SCAN, HSE06, dielectric-dependent hybrid and spin–orbit levels of a strained layer in the DFT code, 2 runs (20 atoms): 58 to 255 s each on 16 vCPUs (AMD EPYC, Intel Xeon).", "r²SCAN relaxation of the superlattice (120 atoms): 467 s on 16 vCPUs (Intel Xeon).", "r²SCAN relaxation of the superlattice (120 atoms): 192 s on 16 vCPUs (Intel Xeon)."]}